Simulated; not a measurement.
{"formula": "LiLa2IrO6", "space_group": "P2_1/c", "property": "electric field gradients and quadrupole couplings", "method": {"name": "r²SCAN", "program": "dft", "known_error": "These runs use the DFT code's usual PAW data, as the ground state did."}, "notes": ["The gradients are for atoms at rest. Vzz is the tensor's principal value of largest size. A coupling is the size of eQVzz/h, for the isotope's tabulated quadrupole moment Q (Stone, IAEA, INDC(NDS)-0833, 2021). A site's number counts its element's sites in the structure's order.", "Spin–orbit coupling is left out, which can move the gradients at and beside Ir. In our tests it moved some heavy elements' by next to nothing, and Bi's in Bi₂Se₃ by over half.", "The gradients are those of the magnetic state, whose order, uneven filling of the orbitals or slight distortion can give a site a gradient or an asymmetry that the structure's symmetry forbids. Where it makes a site's atoms differ, the largest is given. An NQR line leaves out the hyperfine field of that order, which would split it.", "The gradient at Ir depends on how its open d shell is filled, which spin–orbit coupling, left out here, can change. In our tests on four salts of Fe with nearly degenerate d orbitals, the splittings were mostly 1.6 to 3 times too large.", "The remaining notes are on the crystal's structure and ground state.", "The magnetic orders were compared without spin–orbit coupling, which is strong on Ir, and can change which is lowest.", "r²SCAN can choose the wrong magnetic order, or give one to a crystal that really has none."], "caution": "The crystal's structure or ground state is in some doubt; see the notes after the results.", "values": {"sites": {"Li": {"Vzz_1e21_V_per_m2": 0.06, "asymmetry": 0.51, "isotope": "7Li", "quadrupole_coupling_size_MHz": 0.058, "highest_NQR_line_MHz": 0.03}, "La": {"Vzz_1e21_V_per_m2": -10.1, "asymmetry": 0.43, "isotope": "139La", "quadrupole_coupling_size_MHz": 50.5, "highest_NQR_line_MHz": 10.6}, "Ir": {"Vzz_1e21_V_per_m2": 23.1, "asymmetry": 0.22, "Vzz_axis": "at 18° to its shortest bond (to O)", "isotope": "191Ir", "quadrupole_coupling_size_MHz": 455, "highest_NQR_line_MHz": 229}, "O1": {"Vzz_1e21_V_per_m2": 7.78, "asymmetry": 0.28, "isotope": "17O", "quadrupole_coupling_size_MHz": 4.82, "highest_NQR_line_MHz": 1.42}, "O2": {"Vzz_1e21_V_per_m2": 5.65, "asymmetry": 0.3, "isotope": "17O", "quadrupole_coupling_size_MHz": 3.5, "highest_NQR_line_MHz": 1.03}, "O3": {"Vzz_1e21_V_per_m2": 7.95, "asymmetry": 0.38, "isotope": "17O", "quadrupole_coupling_size_MHz": 4.92, "highest_NQR_line_MHz": 1.44}}}, "structure": {"cell": {"a": 5.528, "b": 5.627, "c": 9.566, "beta": 124.04}, "sites": [["Li", "2a", 0, 0, 0], ["La", "4e", 0.2366, 0.0505, 0.7456], ["Ir", "2d", 0.5, 0, 0.5], ["O", "4e", 0.1663, 0.1993, 0.4558], ["O", "4e", 0.2679, 0.7203, 0.4592], ["O", "4e", 0.3325, 0.0171, 0.2541]], "relaxed_in": "r²SCAN", "starting_structure": "a measured one from the Crystallography Open Database"}, "ground_state": {"method": "r²SCAN", "program": "dft", "energy_above_hull_meV_per_atom": 0, "magnetic_order": "antiferromagnetic"}, "notes_on_the_results": {"notes": ["By Löwdin's projections in the DFT code, Ir's d orbitals hold 6.79 electrons, and dxy + dx²−y² − (dxz + dyz)/2 − dz² is +0.45, with z along the axis of Vzz. These counts move charge from anions to cations, so they compare only between sites with like neighbours, and to about 0.03 electron. A positive imbalance makes Vzz more positive, but uneven p orbitals, which aren't counted, often outweigh it.", "The gradient at Ir is less sure than the known error says.", "The remaining notes are on the crystal's structure and ground state.", "Without a U, the gap in r²SCAN of a compound with moments on an open d shell can be several times too narrow.", "By the formula's charges, its Ir has four 5d electrons, and in an octahedron spin–orbit coupling usually leaves such an ion with no moment (J = 0). So the real crystal may well have no moments on Ir, and no order of them. In our tests K₂OsBr₆ and Ba₂YIrO₆ kept their moments even with the coupling, though both are really non-magnetic (Warzanowski et al., doi:10.1103/PhysRevB.108.125120, 2023; and Hammerath et al., arXiv:1707.06027, 2017).", "We don't give the band gap with spin–orbit coupling, which is in doubt."]}, "run_times": {"this_property": ["r²SCAN single point with electric field gradients (40 atoms, 96 k-points, spin-polarised): 87 s on 16 vCPUs (Intel Xeon).", "r²SCAN single point (40 atoms, 96 k-points, spin-polarised): 95 s on 16 vCPUs (AMD EPYC).", "Together these used 49 vCPU-minutes."]}}